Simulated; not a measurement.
{"formula": "YMn8Fe4", "space_group": "Cm", "property": "surface energy and work function", "of": {"face": "(0 0 1)", "terminations": ["2 Fe, with Y at 0.09 Å beneath it as cut", "2 Mn, with 2 Mn at 0.82 Å and 2 Fe at 1.80 Å beneath it as cut"]}, "method": {"name": "r²SCAN on a slab", "program": "dft", "known_error": "In our r²SCAN tests on four faces of Fe and Ni, work functions were 0.25 to 1.0 eV too low, and Fe's mean surface energy matched measurement; other magnets' are untested."}, "notes": ["The slab was started in the crystal's magnetic order, and no other was tried at the face.", "The surface stress is rough: in our test on one face of a metal, it went from 0.8 to 1.9 N/m with the mesh and the thickness.", "The moments are sizes, for each element's outermost atoms, however deep those lie. Each is within a sphere whose radius is about 0.4 of its atom's shortest bond, so a change in that bond at the face changes the value by that alone.", "The cut breaks 26.7 Mn–Fe (2.54 to 2.72 Å), 20.0 Y–Mn (3.12 to 3.14 Å), 6.7 Mn–Mn (2.69 to 2.75 Å) and 6.7 Y–Fe (3.49 Å) bonds per nm², for the two new faces together.", "The slab's two sides differ, so its energy and stress are their means, and any pair of numbers is in the order of the terminations.", "The slab is bare and stoichiometric. A learned potential (PET-OMat) chose its cut and starting positions, from which r²SCAN relaxed it, with its middle held. A reconstruction may have been missed, and no other thickness was tried.", "The remaining notes are on the crystal's structure and ground state.", "r²SCAN puts the magnetic metals Cr, Fe and Co too low in energy beside many of their compounds, so one that has been made can seem unstable, most of all where that element is among its competing phases.", "r²SCAN can give a metal moments that are too large, or that the real one lacks, and can choose the wrong order.", "r²SCAN's large moments on Mn made several metals' volumes over 5% too large in our tests."], "values": {"mean_surface_energy_J_per_m2": 1.8, "work_function_eV": [3.38, 3.7], "mean_tensile_surface_stress_averaged_over_directions_N_per_m": 0.9, "outer_atoms_move_out_from_slab_middle_A": [{"Fe": -0.09}, {"Mn": 0.01}], "moment_within_spheres_of_topmost_atoms_μB": [{"Fe": 2.76, "Mn": 3.25}, {"Fe": 1.99, "Mn": 4.04}], "their_moment_within_spheres_in_the_crystal_μB": [{"Fe": 2.35, "Mn": 3.32}, {"Fe": 1.96, "Mn": 3.52}]}, "structure": {"cell": {"a": 12.396, "b": 4.834, "c": 8.734, "beta": 134.78}, "sites": [["Y", "2a", 0, 0, 0], ["Mn", "2a", 0.0006, 0, 0.6451], ["Mn", "2a", 0.0126, 0, 0.3712], ["Mn", "2a", 0.2847, 0, 0.7947], ["Mn", "2a", 0.3554, 0, 0.3706], ["Mn", "2a", 0.507, 0, 0.8043], ["Mn", "2a", 0.5086, 0, 0.2376], ["Mn", "2a", 0.6392, 0, 0.654], ["Mn", "2a", 0.7244, 0, 0.2389], ["Fe", "4b", 0.2546, 0.2443, 0.0152], ["Fe", "4b", 0.2612, 0.2508, 0.5286]], "relaxed_in": "r²SCAN", "starting_structure": "a calculated one from the Materials Project", "slab": {"atoms": 26, "thickness_A": 12.4, "surface_cell": {"a": 4.83, "b": 6.65, "gamma": 68.7}}}, "ground_state": {"method": "r²SCAN", "program": "dft", "energy_above_hull_meV_per_atom": 66, "magnetic_order": "ferrimagnetic"}, "notes_on_the_results": {"notes": ["Another cut of this face gives 1.87 J/m², as the mean of its two sides.", "The remaining notes are on the crystal's structure and ground state.", "The crystal's relaxation began in space group I4/mmm with 13 atoms in the primitive cell, and didn't keep that symmetry."]}, "run_times": {"this_property": ["The learned potential PET-OMat, first guess at the structure, which DFT may not use (13 atoms): 9 s on 4 vCPUs (AMD EPYC).", "The learned potential PET-OMat, screening and relaxations of candidate slabs, 4 runs (at most 96 atoms): from 57 s (1 face) to 4.5 min (13 faces) on 16 vCPUs, summing to 8.3 min.", "r²SCAN relaxation in a fixed cell, 6 runs (spin-polarised, cell with vacuum): from 2.1 min (26 atoms, 64 k-points, 6 steps) to 4.9 min (39 atoms, 40 k-points, 7 steps) on 16 vCPUs (AMD EPYC), summing to 21 min.", "r²SCAN single point, 9 runs (spin-polarised): from 2.4 min (26 atoms, 144 k-points, cell with vacuum) to 4.6 min (13 atoms, 1,584 k-points) on 16 vCPUs (AMD EPYC), summing to 30 min.", "Together these used 16 vCPU-hours.", "These runs were for 6 cuts of its faces together."]}}